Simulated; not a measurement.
{"formula": "Sn6Te3Se2S", "space_group": "C2/m", "property": "optical response and colour of a metal", "method": {"name": "r²SCAN+rVV10", "program": "dft", "known_error": "In our tests on 21 metals, its reflectance near 633 nm missed the measured one by 4 percentage points in the median, but by 19 to 28 in copper, TiN and AuAl₂, and in an earlier test by 38 in VN."}, "notes": ["The spectrum is that of independent particles, without local fields or spin–orbit coupling. The free electrons' damping isn't calculated, but taken as 0.1 eV. The transitions between bands are smeared by 0.1 eV, and their lifetimes, which would smooth peaks and dips, are left out.", "A reflectance is a flat surface's at normal incidence, and the colour is that of its mirror reflection in daylight. They and ε are means over polarisations. The film is free-standing and has that mean ε, and the sunlight is AM1.5G. The sphere is far smaller than the wavelength, and a value for a range is a mean over photon energy. The dip is the lowest clear local minimum from 390 to 750 nm, and its place is only rough.", "The remaining notes are on the crystal's structure and ground state.", "The ground state's two gaps alone don't show whether spin–orbit coupling has inverted the bands."], "caution": "Some of these results are doubtful; see the notes after them.", "values": {"unscreened_plasma_energy_of_free_electrons_eV": null, "polarisation_of_plasmon_and_onset": "none, as they are those of the mean ε", "lowest_plasmon_eV": null, "interband_onset_eV": null, "reflectance_percent": {"450 nm": 68, "550 nm": 68, "633 nm": 70, "650 nm": 69}, "permittivity_at_633_nm": {"ε1": -4.5, "ε2": 58}, "dip_in_reflectance": {"wavelength_nm": 520, "reflectance_percent": 65}, "interband_ε2": {"0.5 eV": 12, "0.75 eV": 17, "1 eV": 29, "1.25 eV": 36, "1.5 eV": 49, "2 eV": 55, "3 eV": 18, "5 eV": 3.5}, "plasmonic_quality_−ε1/ε2_at_633_nm": 0.08, "colour_CIELAB": {"L*": 86, "a*": 3, "b*": 0, "C*": 3}, "sunlight_absorbed_by_an_opaque_piece_percent": 36, "daylight_through_a_10_nm_film_percent": 10, "width_of_hyperbolic_range_eV": 0.0, "absorption_of_a_small_sphere_in_water_um2_per_um3": {"400 to 700 nm": 8.4, "700 to 1350 nm": 1.7}, "mean_interband_ε2_from_800_to_2500_nm": 29}, "structure": {"cell": {"a": 7.511, "b": 13.012, "c": 7.471, "beta": 109.6}, "sites": [["Sn", "4i", 0.25, 0, 0.7309], ["Sn", "8j", 0.2399, 0.3365, 0.7296], ["Te", "2a", 0, 0, 0], ["Te", "4g", 0, 0.3307, 0], ["Se", "4h", 0, 0.1659, 0.5], ["S", "2d", 0, 0.5, 0.5]], "relaxed_in": "r²SCAN+rVV10", "starting_structure": "a calculated one from the Alexandria database"}, "ground_state": {"method": "r²SCAN+rVV10", "program": "dft", "energy_above_hull_meV_per_atom": 42, "magnetic_order": "none"}, "notes_on_the_results": {"notes": ["In this method it is a semimetal, whose few free carriers depend on how the Fermi level is smeared. Their plasma energy comes out about 0.4 eV, which is too rough to count as a value, and the plasmon gets none either.", "Up to 8 eV, the mean ε₂ of the transitions between bands has local peaks of 61 at 1.8 eV and 4.5 at 7.4 eV. It is already over 1 at 0.3 eV, the lowest energy that is looked at, so no onset is given.", "The absorption of a small sphere of it in water has no strong, clear peak between 0.5 and 5 eV, but rises to 151 μm² per μm³ by 5 eV. The sphere's plasmon needs ε₁ near −3.5 and a small ε₂.", "The remaining notes are on the crystal's structure and ground state.", "The ground state's bands, in r²SCAN+rVV10, touch or overlap only slightly, and that functional can close a real gap."]}, "run_times": {"this_property": ["r²SCAN+rVV10 single point with independent-particle optics (12 atoms, 96 k-points, 94 empty bands): 42 min on 16 vCPUs (AMD EPYC)."]}}